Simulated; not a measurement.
{"material": "amorphous Ba₀.₇Sc₀.₃O₁.₁₅ on 4H-SiC", "family": "amorphous insulators on GaN and silicon carbide", "design": {"channel": "4H-SiC", "host": "Ba", "guest": "Sc", "share": 0.3, "nitrogen": 0}, "what": "one periodic stack of amorphous Ba₀.₇Sc₀.₃O₁.₁₅ and 4H-SiC(0001), with two interfaces", "formula": "Ba28Sc12C120H24O58Si120", "method": "Quenched from the melt with the learned potential PET-MAD, and partly relaxed in r²SCAN with the channel's inner planes held. The barriers use this stack's line-up, HSE06 edges for the channel, and dielectric-dependent PBE0 edges for the vibrating glass. The channel is two mirrored halves, whose backs are capped with hydrogen and face each other across a gap.", "check_against_measurements": {"summary": "Barriers for holes were compared with 18 photoemission values from three groups, mostly of simple oxides on GaN. A change of insulator within one group's values was 0.63 eV off, against 1.03 eV for predicting no change, but among the metal oxides alone it was hardly better than predicting no change. Barriers for electrons failed the same check (1.6 eV off, no better than no change), and oxynitrides, the interface's own dipole and the other properties are unchecked.", "properties": {"barrier for holes": {"bar": "missed, with an error in a change of 0.63 eV, where 0.5 was allowed and predicting no change gives 1.03", "least_change_taken_as_resolved": "0.65 eV"}}, "failed": {"barrier for electrons": "an error in a change of 1.63 eV, against a bar of 0.50 and 1.60 for predicting no change"}}, "known_limit": "Against 12 measured cases on GaN and SiC, ten of this method's conduction edges were within about 0.8 eV, as often high as low. MgO's was about 3 eV too low, and that of an oxide of Al and Ti 1.5 eV too high. So a change in the barrier for electrons between insulators was no better than predicting none.", "caveats": ["By our own rule, a cell is partly crystallised if its cations' strongest Bragg peak is over half a perfect crystal's. Glassy ones have 0.15 to 0.4 of it, and some lie between.", "The hybrid's gaps of these glasses can miss those of real films by about 2 eV either way. Silica's is 9.9 eV against a measured 8.9 (Afanas'ev and Stesmans, 2000), and MgO's barriers on GaN are 2.3 eV for holes and 0.1 for electrons, against a measured 1.2 and 2.8 (Supardan and colleagues, 2019)."], "quench_ps": 13.8, "partly_crystallised": false, "strongest_bragg_peak_of_the_cations": 0.235, "barriers_ev": {"electrons": -1.103, "holes": 2.426}, "r2scan_gap_at_one_k_point_ev": 0.824, "largest_force_left_ev_angstrom": 1.154, "structure_from_learned_potential": {"lattice_angstrom": [[9.228, 5.328, 0.0], [-9.228, 5.328, 0.0], [0.0, 0.0, 51.353]], "sites_fractional": [["Si", 0.9964, 0.5006, 0.5341], ["Si", 0.1635, 0.8261, 0.5343], ["Si", 0.0037, 0.0012, 0.5344], ["Si", 0.1681, 0.3325, 0.5364], ["Si", 0.3277, 0.6619, 0.5346], ["Si", 0.3345, 0.1688, 0.5348], ["Si", 0.5015, 0.5053, 0.5342], ["Si", 0.6757, 0.8389, 0.5353], ["Si", 0.4984, 0.001, 0.536], ["Si", 0.6626, 0.3405, 0.5347], ["Si", 0.8334, 0.6681, 0.5214], ["Si", 0.8354, 0.1694, 0.5358], ["C", 0.1643, 0.6637, 0.5209], ["C", 0.3312, 0.9981, 0.5225], ["C", 0.1676, 0.1675, 0.5221], ["C", 0.3326, 0.499, 0.5219], ["C", 0.5019, 0.8332, 0.5235], ["C", 0.4985, 0.3367, 0.5214], ["C", 0.667, 0.6704, 0.5205], ["C", 0.837, 0.0038, 0.522], ["C", 0.6664, 0.1705, 0.5233], ["C", 0.8312, 0.4992, 0.52], ["C", 0.0019, 0.8347, 0.5203], ["C", 0.0013, 0.3348, 0.5227], ["Si", 0.1669, 0.666, 0.4848], ["Si", 0.3335, 0.9996, 0.4855], ["Si", 0.1668, 0.1677, 0.4854], ["Si", 0.3322, 0.4988, 0.4853], ["Si", 0.5004, 0.8339, 0.4858], ["Si", 0.4988, 0.3331, 0.485], ["Si", 0.6647, 0.6674, 0.4834], ["Si", 0.8339, 0.0016, 0.4853], ["Si", 0.6661, 0.1669, 0.4858], ["Si", 0.8329, 0.4978, 0.4833], ["Si", 0.0023, 0.8356, 0.4834], ["Si", 0.0009, 0.3334, 0.4856], ["C", 0.1667, 0.5, 0.4725], ["C", 0.3333, 0.8333, 0.4725], ["C", 0.1667, 1.0, 0.4725], ["C", 0.3333, 0.3333, 0.4725], ["C", 0.5, 0.6667, 0.4725], ["C", 0.5, 0.1667, 0.4725], ["C", 0.6667, 0.5, 0.4725], ["C", 0.8333, 0.8333, 0.4725], ["C", 0.6667, 1.0, 0.4725], ["C", 0.8333, 0.3333, 0.4725], ["C", 0.0, 0.6667, 0.4725], ["C", 0.0, 0.1667, 0.4725], ["Si", 0.1667, 0.5, 0.4356], ["Si", 0.3333, 0.8333, 0.4356], ["Si", 0.1667, 1.0, 0.4356], ["Si", 0.3333, 0.3333, 0.4356], ["Si", 0.5, 0.6667, 0.4356], ["Si", 0.5, 0.1667, 0.4356], ["Si", 0.6667, 0.5, 0.4356], ["Si", 0.8333, 0.8333, 0.4356], ["Si", 0.6667, 1.0, 0.4356], ["Si", 0.8333, 0.3333, 0.4356], ["Si", 0.0, 0.6667, 0.4356], ["Si", 0.0, 0.1667, 0.4356], ["C", 0.1667, 0.6667, 0.4233], ["C", 0.3333, 0.0, 0.4233], ["C", 0.1667, 0.1667, 0.4233], ["C", 0.3333, 0.5, 0.4233], ["C", 0.5, 0.8333, 0.4233], ["C", 0.5, 0.3333, 0.4233], ["C", 0.6667, 0.6667, 0.4233], ["C", 0.8333, 0.0, 0.4233], ["C", 0.6667, 0.1667, 0.4233], ["C", 0.8333, 0.5, 0.4233], ["C", 0.0, 0.8333, 0.4233], ["C", 0.0, 0.3333, 0.4233], ["Si", 0.1667, 0.6667, 0.3865], ["Si", 0.3333, 0.0, 0.3865], ["Si", 0.1667, 0.1667, 0.3865], ["Si", 0.3333, 0.5, 0.3865], ["Si", 0.5, 0.8333, 0.3865], ["Si", 0.5, 0.3333, 0.3865], ["Si", 0.6667, 0.6667, 0.3865], ["Si", 0.8333, 0.0, 0.3865], ["Si", 0.6667, 0.1667, 0.3865], ["Si", 0.8333, 0.5, 0.3865], ["Si", 0.0, 0.8333, 0.3865], ["Si", 0.0, 0.3333, 0.3865], ["C", 1.0, 0.5, 0.3744], ["C", 0.1667, 0.8333, 0.3744], ["C", 0.0, 0.0, 0.3744], ["C", 0.1667, 0.3333, 0.3744], ["C", 0.3333, 0.6667, 0.3744], ["C", 0.3333, 0.1667, 0.3744], ["C", 0.5, 0.5, 0.3744], ["C", 0.6667, 0.8333, 0.3744], ["C", 0.5, 1.0, 0.3744], ["C", 0.6667, 0.3333, 0.3744], ["C", 0.8333, 0.6667, 0.3744], ["C", 0.8333, 0.1667, 0.3744], ["Si", 1.0, 0.5, 0.3375], ["Si", 0.1667, 0.8333, 0.3375], ["Si", 0.0, 0.0, 0.3375], ["Si", 0.1667, 0.3333, 0.3375], ["Si", 0.3333, 0.6667, 0.3375], ["Si", 0.3333, 0.1667, 0.3375], ["Si", 0.5, 0.5, 0.3375], ["Si", 0.6667, 0.8333, 0.3375], ["Si", 0.5, 1.0, 0.3375], ["Si", 0.6667, 0.3333, 0.3375], ["Si", 0.8333, 0.6667, 0.3375], ["Si", 0.8333, 0.1667, 0.3375], ["C", 0.1667, 0.6667, 0.3252], ["C", 0.3333, 0.0, 0.3252], ["C", 0.1667, 0.1667, 0.3252], ["C", 0.3333, 0.5, 0.3252], ["C", 0.5, 0.8333, 0.3252], ["C", 0.5, 0.3333, 0.3252], ["C", 0.6667, 0.6667, 0.3252], ["C", 0.8333, 0.0, 0.3252], ["C", 0.6667, 0.1667, 0.3252], ["C", 0.8333, 0.5, 0.3252], ["C", 0.0, 0.8333, 0.3252], ["C", 0.0, 0.3333, 0.3252], ["H", 0.1667, 0.6667, 0.3044], ["H", 0.3333, 0.0, 0.3044], ["H", 0.1667, 0.1667, 0.3044], ["H", 0.3333, 0.5, 0.3044], ["H", 0.5, 0.8333, 0.3044], ["H", 0.5, 0.3333, 0.3044], ["H", 0.6667, 0.6667, 0.3044], ["H", 0.8333, 0.0, 0.3044], ["H", 0.6667, 0.1667, 0.3044], ["H", 0.8333, 0.5, 0.3044], ["H", 0.0, 0.8333, 0.3044], ["H", 0.0, 0.3333, 0.3044], ["Si", 0.9986, 0.4992, 0.9998], ["Si", 0.1618, 0.8309, 0.9988], ["Si", 0.001, 0.0016, 0.9987], ["Si", 0.1672, 0.3394, 0.0004], ["Si", 0.3399, 0.6717, 0.9995], ["Si", 0.3335, 0.1684, 0.0073], ["Si", 0.5014, 0.5043, 0.9983], ["Si", 0.6705, 0.8403, 0.9997], ["Si", 0.4974, 0.0024, 0.9997], ["Si", 0.6697, 0.3338, 0.9977], ["Si", 0.8334, 0.6731, 0.9979], ["Si", 0.8294, 0.1651, 0.0016], ["C", 0.1684, 0.6681, 0.0115], ["C", 0.3295, 0.9988, 0.0125], ["C", 0.1668, 0.1701, 0.0121], ["C", 0.3355, 0.5023, 0.0121], ["C", 0.5023, 0.8391, 0.0124], ["C", 0.5022, 0.3364, 0.0111], ["C", 0.6656, 0.6689, 0.0117], ["C", 0.8369, 0.0023, 0.0127], ["C", 0.6633, 0.1675, 0.0125], ["C", 0.8321, 0.5027, 0.0112], ["C", 0.0004, 0.8359, 0.0118], ["C", 0.9989, 0.3331, 0.013], ["Si", 0.1666, 0.6667, 0.0485], ["Si", 0.3324, 0.9986, 0.0497], ["Si", 0.1655, 0.1669, 0.0496], ["Si", 0.3341, 0.5011, 0.0488], ["Si", 0.5008, 0.8344, 0.0488], ["Si", 0.5018, 0.3352, 0.0492], ["Si", 0.6665, 0.6672, 0.0484], ["Si", 0.8338, 0.9996, 0.049], ["Si", 0.6663, 0.167, 0.0489], ["Si", 0.8332, 0.5006, 0.0481], ["Si", 0.9993, 0.833, 0.0485], ["Si", 0.9998, 0.3337, 0.0492], ["C", 0.1667, 0.5, 0.0612], ["C", 0.3333, 0.8333, 0.0612], ["C", 0.1667, 1.0, 0.0612], ["C", 0.3333, 0.3333, 0.0612], ["C", 0.5, 0.6667, 0.0612], ["C", 0.5, 0.1667, 0.0612], ["C", 0.6667, 0.5, 0.0612], ["C", 0.8333, 0.8333, 0.0612], ["C", 0.6667, 1.0, 0.0612], ["C", 0.8333, 0.3333, 0.0612], ["C", 0.0, 0.6667, 0.0612], ["C", 0.0, 0.1667, 0.0612], ["Si", 0.1667, 0.5, 0.0981], ["Si", 0.3333, 0.8333, 0.0981], ["Si", 0.1667, 1.0, 0.0981], ["Si", 0.3333, 0.3333, 0.0981], ["Si", 0.5, 0.6667, 0.0981], ["Si", 0.5, 0.1667, 0.0981], ["Si", 0.6667, 0.5, 0.0981], ["Si", 0.8333, 0.8333, 0.0981], ["Si", 0.6667, 1.0, 0.0981], ["Si", 0.8333, 0.3333, 0.0981], ["Si", 0.0, 0.6667, 0.0981], ["Si", 0.0, 0.1667, 0.0981], ["C", 0.1667, 0.6667, 0.1103], ["C", 0.3333, 0.0, 0.1103], ["C", 0.1667, 0.1667, 0.1103], ["C", 0.3333, 0.5, 0.1103], ["C", 0.5, 0.8333, 0.1103], ["C", 0.5, 0.3333, 0.1103], ["C", 0.6667, 0.6667, 0.1103], ["C", 0.8333, 0.0, 0.1103], ["C", 0.6667, 0.1667, 0.1103], ["C", 0.8333, 0.5, 0.1103], ["C", 0.0, 0.8333, 0.1103], ["C", 0.0, 0.3333, 0.1103], ["Si", 0.1667, 0.6667, 0.1471], ["Si", 0.3333, 0.0, 0.1471], ["Si", 0.1667, 0.1667, 0.1471], ["Si", 0.3333, 0.5, 0.1471], ["Si", 0.5, 0.8333, 0.1471], ["Si", 0.5, 0.3333, 0.1471], ["Si", 0.6667, 0.6667, 0.1471], ["Si", 0.8333, 0.0, 0.1471], ["Si", 0.6667, 0.1667, 0.1471], ["Si", 0.8333, 0.5, 0.1471], ["Si", 0.0, 0.8333, 0.1471], ["Si", 0.0, 0.3333, 0.1471], ["C", 1.0, 0.5, 0.1592], ["C", 0.1667, 0.8333, 0.1592], ["C", 0.0, 0.0, 0.1592], ["C", 0.1667, 0.3333, 0.1592], ["C", 0.3333, 0.6667, 0.1592], ["C", 0.3333, 0.1667, 0.1592], ["C", 0.5, 0.5, 0.1592], ["C", 0.6667, 0.8333, 0.1592], ["C", 0.5, 1.0, 0.1592], ["C", 0.6667, 0.3333, 0.1592], ["C", 0.8333, 0.6667, 0.1592], ["C", 0.8333, 0.1667, 0.1592], ["Si", 1.0, 0.5, 0.1961], ["Si", 0.1667, 0.8333, 0.1961], ["Si", 0.0, 0.0, 0.1961], ["Si", 0.1667, 0.3333, 0.1961], ["Si", 0.3333, 0.6667, 0.1961], ["Si", 0.3333, 0.1667, 0.1961], ["Si", 0.5, 0.5, 0.1961], ["Si", 0.6667, 0.8333, 0.1961], ["Si", 0.5, 1.0, 0.1961], ["Si", 0.6667, 0.3333, 0.1961], ["Si", 0.8333, 0.6667, 0.1961], ["Si", 0.8333, 0.1667, 0.1961], ["C", 0.1667, 0.6667, 0.2084], ["C", 0.3333, 0.0, 0.2084], ["C", 0.1667, 0.1667, 0.2084], ["C", 0.3333, 0.5, 0.2084], ["C", 0.5, 0.8333, 0.2084], ["C", 0.5, 0.3333, 0.2084], ["C", 0.6667, 0.6667, 0.2084], ["C", 0.8333, 0.0, 0.2084], ["C", 0.6667, 0.1667, 0.2084], ["C", 0.8333, 0.5, 0.2084], ["C", 0.0, 0.8333, 0.2084], ["C", 0.0, 0.3333, 0.2084], ["H", 0.1667, 0.6667, 0.2292], ["H", 0.3333, 0.0, 0.2292], ["H", 0.1667, 0.1667, 0.2292], ["H", 0.3333, 0.5, 0.2292], ["H", 0.5, 0.8333, 0.2292], ["H", 0.5, 0.3333, 0.2292], ["H", 0.6667, 0.6667, 0.2292], ["H", 0.8333, 0.0, 0.2292], ["H", 0.6667, 0.1667, 0.2292], ["H", 0.8333, 0.5, 0.2292], ["H", 0.0, 0.8333, 0.2292], ["H", 0.0, 0.3333, 0.2292], ["O", 0.7687, 0.5033, 0.7028], ["O", 0.3917, 0.5846, 0.9166], ["O", 0.1345, 0.8006, 0.5649], ["Ba", 0.4024, 0.3591, 0.7906], ["O", 0.525, 0.5375, 0.565], ["O", 0.9082, 0.2102, 0.7716], ["O", 0.9269, 0.807, 0.8465], ["Ba", 0.8956, 0.0216, 0.6012], ["O", 0.3441, 0.1784, 0.5661], ["Sc", 0.0206, 0.42, 0.7691], ["O", 0.5971, 0.4074, 0.7577], ["O", 0.7197, 0.3799, 0.8792], ["Sc", 0.5391, 0.6747, 0.6513], ["Ba", 0.1128, 0.485, 0.5972], ["O", 0.354, 0.8781, 0.9151], ["O", 0.9942, 0.4507, 0.731], ["O", 0.695, 0.8043, 0.9181], ["O", 0.4738, 0.0067, 0.9684], ["O", 0.015, 0.0168, 0.9675], ["Sc", 0.315, 0.9802, 0.9425], ["O", 0.9782, 0.8456, 0.6184], ["O", 0.9106, 0.6912, 0.7498], ["O", 0.8375, 0.1664, 0.5675], ["Sc", 0.9616, 0.6072, 0.7184], ["Ba", 0.1856, 0.6266, 0.9339], ["Sc", 0.2064, 0.6083, 0.8224], ["Sc", 0.8927, 0.9345, 0.9345], ["O", 0.1916, 0.467, 0.7927], ["O", 0.1632, 0.3404, 0.9686], ["O", 0.6787, 0.8536, 0.9684], ["O", 0.8967, 0.468, 0.7905], ["Ba", 0.8893, 0.2736, 0.8799], ["Ba", 0.892, 0.6899, 0.6547], ["O", 0.6284, 0.9105, 0.7848], ["O", 0.8404, 0.9346, 0.7328], ["Sc", 0.9781, 0.2896, 0.9487], ["Sc", 0.5369, 0.6853, 0.9455], ["Ba", 0.0057, 0.2143, 0.8208], ["Sc", 0.7742, 0.5415, 0.7773], ["Ba", 0.8496, 0.6708, 0.5803], ["O", 0.1348, 0.0872, 0.8474], ["Sc", 0.9578, 0.9616, 0.8712], ["O", 0.6051, 0.5392, 0.6389], ["O", 0.9386, 0.3942, 0.921], ["Ba", 0.4082, 0.9174, 0.6653], ["O", 0.3362, 0.6256, 0.6406], ["O", 0.6668, 0.3733, 0.5656], ["O", 0.8363, 0.6903, 0.9669], ["Ba", 0.1196, 0.5086, 0.6716], ["O", 0.1031, 0.7221, 0.6907], ["O", 0.1685, 0.8351, 0.9672], ["O", 0.664, 0.3265, 0.9665], ["O", 0.2569, 0.0731, 0.7923], ["Ba", 0.6949, 0.2574, 0.7323], ["O", 0.6605, 0.5433, 0.8078], ["Ba", 0.2987, 0.3206, 0.9314], ["O", 0.9413, 0.9537, 0.7928], ["Sc", 0.0951, 0.9413, 0.8178], ["Ba", 0.2364, 0.9791, 0.5982], ["O", 0.4087, 0.1678, 0.9236], ["O", 0.6998, 0.837, 0.5666], ["O", 0.3067, 0.6476, 0.5658], ["O", 0.1631, 0.7827, 0.8213], ["O", 0.4421, 0.0238, 0.8579], ["Ba", 0.6472, 0.3296, 0.6602], ["Ba", 0.4455, 0.9663, 0.8114], ["O", 0.0634, 0.465, 0.8463], ["Ba", 0.5206, 0.8085, 0.8837], ["O", 0.4037, 0.7165, 0.8358], ["Ba", 0.7886, 0.5202, 0.9319], ["Ba", 0.1991, 0.8516, 0.8745], ["Ba", 0.7659, 0.9921, 0.6857], ["Ba", 0.6791, 0.7856, 0.8225], ["O", 0.4952, 0.0017, 0.5678], ["O", 0.5749, 0.7271, 0.6886], ["O", 0.9156, 0.4562, 0.6427], ["Ba", 0.4635, 0.2433, 0.8741], ["O", 0.9435, 0.1355, 0.9214], ["O", 0.8129, 0.0107, 0.8578], ["O", 0.4657, 0.1011, 0.6331], ["O", 0.9972, 0.4838, 0.9687], ["Sc", 0.813, 0.9974, 0.7679], ["Ba", 0.4049, 0.3745, 0.598], ["Ba", 0.857, 0.5433, 0.841], ["O", 0.6609, 0.8809, 0.6399], ["O", 0.9667, 0.5014, 0.5649], ["Ba", 0.6533, 0.6461, 0.7262], ["O", 0.8154, 0.1598, 0.9701], ["O", 0.1731, 0.3313, 0.5683], ["Ba", 0.6771, 0.2137, 0.596], ["O", 0.0109, 0.9804, 0.5653], ["O", 0.6158, 0.1105, 0.6924], ["Ba", 0.4992, 0.8061, 0.5946], ["O", 0.0183, 0.9117, 0.9057], ["Ba", 0.0854, 0.9562, 0.7509], ["O", 0.3651, 0.6774, 0.9684], ["O", 0.5015, 0.5036, 0.9663], ["Ba", 0.6457, 0.1284, 0.9328]]}, "structure_after_r2scan": {"lattice_angstrom": [[9.228, 5.328, 0.0], [-9.228, 5.328, 0.0], [0.0, 0.0, 51.353]], "sites_fractional": [["Si", 0.9968, 0.5, 0.5337], ["Si", 0.1638, 0.8254, 0.5339], ["Si", 0.0028, 0.9992, 0.5342], ["Si", 0.1689, 0.3309, 0.5356], ["Si", 0.3274, 0.6606, 0.5346], ["Si", 0.3338, 0.1662, 0.5344], ["Si", 0.5014, 0.5047, 0.5337], ["Si", 0.6739, 0.8375, 0.5351], ["Si", 0.4979, 0.9987, 0.5358], ["Si", 0.6622, 0.3396, 0.5344], ["Si", 0.8328, 0.6671, 0.522], ["Si", 0.8366, 0.1685, 0.5359], ["C", 0.1648, 0.6631, 0.5209], ["C", 0.3315, 0.9971, 0.5224], ["C", 0.1672, 0.1654, 0.5219], ["C", 0.3327, 0.4985, 0.5217], ["C", 0.5008, 0.8317, 0.5234], ["C", 0.4976, 0.3352, 0.5213], ["C", 0.667, 0.6699, 0.5204], ["C", 0.8365, 0.0027, 0.5221], ["C", 0.6668, 0.1694, 0.5237], ["C", 0.8311, 0.4986, 0.52], ["C", 0.0015, 0.8335, 0.5202], ["C", 0.0015, 0.3339, 0.5227], ["Si", 0.1671, 0.6658, 0.4847], ["Si", 0.3334, 0.9992, 0.4854], ["Si", 0.1667, 0.1671, 0.4852], ["Si", 0.3323, 0.4987, 0.4852], ["Si", 0.5002, 0.8335, 0.4858], ["Si", 0.4985, 0.3328, 0.4849], ["Si", 0.6649, 0.6673, 0.4834], ["Si", 0.8339, 0.0014, 0.4853], ["Si", 0.6662, 0.1667, 0.4859], ["Si", 0.8329, 0.4979, 0.4833], ["Si", 0.0019, 0.835, 0.4834], ["Si", 0.001, 0.3333, 0.4855], ["C", 0.1667, 0.5, 0.4725], ["C", 0.3333, 0.8333, 0.4725], ["C", 0.1667, 1.0, 0.4725], ["C", 0.3333, 0.3333, 0.4725], ["C", 0.5, 0.6667, 0.4725], ["C", 0.5, 0.1667, 0.4725], ["C", 0.6667, 0.5, 0.4725], ["C", 0.8333, 0.8333, 0.4725], ["C", 0.6667, 1.0, 0.4725], ["C", 0.8333, 0.3333, 0.4725], ["C", 0.0, 0.6667, 0.4725], ["C", 0.0, 0.1667, 0.4725], ["Si", 0.1667, 0.5, 0.4356], ["Si", 0.3333, 0.8333, 0.4356], ["Si", 0.1667, 1.0, 0.4356], ["Si", 0.3333, 0.3333, 0.4356], ["Si", 0.5, 0.6667, 0.4356], ["Si", 0.5, 0.1667, 0.4356], ["Si", 0.6667, 0.5, 0.4356], ["Si", 0.8333, 0.8333, 0.4356], ["Si", 0.6667, 1.0, 0.4356], ["Si", 0.8333, 0.3333, 0.4356], ["Si", 0.0, 0.6667, 0.4356], ["Si", 0.0, 0.1667, 0.4356], ["C", 0.1667, 0.6667, 0.4233], ["C", 0.3333, 0.0, 0.4233], ["C", 0.1667, 0.1667, 0.4233], ["C", 0.3333, 0.5, 0.4233], ["C", 0.5, 0.8333, 0.4233], ["C", 0.5, 0.3333, 0.4233], ["C", 0.6667, 0.6667, 0.4233], ["C", 0.8333, 0.0, 0.4233], ["C", 0.6667, 0.1667, 0.4233], ["C", 0.8333, 0.5, 0.4233], ["C", 0.0, 0.8333, 0.4233], ["C", 0.0, 0.3333, 0.4233], ["Si", 0.1667, 0.6667, 0.3865], ["Si", 0.3333, 0.0, 0.3865], ["Si", 0.1667, 0.1667, 0.3865], ["Si", 0.3333, 0.5, 0.3865], ["Si", 0.5, 0.8333, 0.3865], ["Si", 0.5, 0.3333, 0.3865], ["Si", 0.6667, 0.6667, 0.3865], ["Si", 0.8333, 0.0, 0.3865], ["Si", 0.6667, 0.1667, 0.3865], ["Si", 0.8333, 0.5, 0.3865], ["Si", 0.0, 0.8333, 0.3865], ["Si", 0.0, 0.3333, 0.3865], ["C", 1.0, 0.5, 0.3744], ["C", 0.1667, 0.8333, 0.3744], ["C", 0.0, 0.0, 0.3744], ["C", 0.1667, 0.3333, 0.3744], ["C", 0.3333, 0.6667, 0.3744], ["C", 0.3333, 0.1667, 0.3744], ["C", 0.5, 0.5, 0.3744], ["C", 0.6667, 0.8333, 0.3744], ["C", 0.5, 1.0, 0.3744], ["C", 0.6667, 0.3333, 0.3744], ["C", 0.8333, 0.6667, 0.3744], ["C", 0.8333, 0.1667, 0.3744], ["Si", 1.0, 0.5, 0.3375], ["Si", 0.1667, 0.8333, 0.3375], ["Si", 0.0, 0.0, 0.3375], ["Si", 0.1667, 0.3333, 0.3375], ["Si", 0.3333, 0.6667, 0.3375], ["Si", 0.3333, 0.1667, 0.3375], ["Si", 0.5, 0.5, 0.3375], ["Si", 0.6667, 0.8333, 0.3375], ["Si", 0.5, 1.0, 0.3375], ["Si", 0.6667, 0.3333, 0.3375], ["Si", 0.8333, 0.6667, 0.3375], ["Si", 0.8333, 0.1667, 0.3375], ["C", 0.1667, 0.6667, 0.3252], ["C", 0.3333, 0.0, 0.3252], ["C", 0.1667, 0.1667, 0.3252], ["C", 0.3333, 0.5, 0.3252], ["C", 0.5, 0.8333, 0.3252], ["C", 0.5, 0.3333, 0.3252], ["C", 0.6667, 0.6667, 0.3252], ["C", 0.8333, 0.0, 0.3252], ["C", 0.6667, 0.1667, 0.3252], ["C", 0.8333, 0.5, 0.3252], ["C", 0.0, 0.8333, 0.3252], ["C", 0.0, 0.3333, 0.3252], ["H", 0.1667, 0.6667, 0.3044], ["H", 0.3333, 0.0, 0.3044], ["H", 0.1667, 0.1667, 0.3044], ["H", 0.3333, 0.5, 0.3044], ["H", 0.5, 0.8333, 0.3044], ["H", 0.5, 0.3333, 0.3044], ["H", 0.6667, 0.6667, 0.3044], ["H", 0.8333, 0.0, 0.3044], ["H", 0.6667, 0.1667, 0.3044], ["H", 0.8333, 0.5, 0.3044], ["H", 0.0, 0.8333, 0.3044], ["H", 0.0, 0.3333, 0.3044], ["Si", 0.9982, 0.504, 0.9987], ["Si", 0.1619, 0.8333, 0.999], ["Si", 0.9994, 0.0055, 0.999], ["Si", 0.1672, 0.342, 0.9998], ["Si", 0.3395, 0.6733, 0.9993], ["Si", 0.3332, 0.169, 0.0079], ["Si", 0.5024, 0.5069, 0.0004], ["Si", 0.6707, 0.8406, 0.9995], ["Si", 0.4994, 0.003, 0.9999], ["Si", 0.6667, 0.3369, 0.9979], ["Si", 0.8337, 0.676, 0.9981], ["Si", 0.829, 0.1679, 0.0012], ["C", 0.1686, 0.6701, 0.0113], ["C", 0.3309, 0.0002, 0.0124], ["C", 0.1669, 0.1723, 0.0118], ["C", 0.3343, 0.5041, 0.0122], ["C", 0.5029, 0.8394, 0.0122], ["C", 0.501, 0.3373, 0.0119], ["C", 0.6676, 0.6717, 0.0123], ["C", 0.8351, 0.0043, 0.0127], ["C", 0.6637, 0.1706, 0.0122], ["C", 0.8314, 0.5052, 0.0109], ["C", 0.0003, 0.839, 0.0116], ["C", 0.9989, 0.3365, 0.012], ["Si", 0.1666, 0.6668, 0.0483], ["Si", 0.3326, 0.9987, 0.0497], ["Si", 0.1657, 0.1673, 0.0497], ["Si", 0.3333, 0.5013, 0.0488], ["Si", 0.501, 0.8344, 0.0487], ["Si", 0.5013, 0.3347, 0.0497], ["Si", 0.6671, 0.668, 0.0487], ["Si", 0.8332, 0.9998, 0.049], ["Si", 0.6665, 0.1675, 0.0488], ["Si", 0.833, 0.5009, 0.048], ["Si", 0.9992, 0.8334, 0.0484], ["Si", 0.9999, 0.3345, 0.0487], ["C", 0.1667, 0.5, 0.0612], ["C", 0.3333, 0.8333, 0.0612], ["C", 0.1667, 1.0, 0.0612], ["C", 0.3333, 0.3333, 0.0612], ["C", 0.5, 0.6667, 0.0612], ["C", 0.5, 0.1667, 0.0612], ["C", 0.6667, 0.5, 0.0612], ["C", 0.8333, 0.8333, 0.0612], ["C", 0.6667, 1.0, 0.0612], ["C", 0.8333, 0.3333, 0.0612], ["C", 0.0, 0.6667, 0.0612], ["C", 0.0, 0.1667, 0.0612], ["Si", 0.1667, 0.5, 0.0981], ["Si", 0.3333, 0.8333, 0.0981], ["Si", 0.1667, 1.0, 0.0981], ["Si", 0.3333, 0.3333, 0.0981], ["Si", 0.5, 0.6667, 0.0981], ["Si", 0.5, 0.1667, 0.0981], ["Si", 0.6667, 0.5, 0.0981], ["Si", 0.8333, 0.8333, 0.0981], ["Si", 0.6667, 1.0, 0.0981], ["Si", 0.8333, 0.3333, 0.0981], ["Si", 0.0, 0.6667, 0.0981], ["Si", 0.0, 0.1667, 0.0981], ["C", 0.1667, 0.6667, 0.1103], ["C", 0.3333, 0.0, 0.1103], ["C", 0.1667, 0.1667, 0.1103], ["C", 0.3333, 0.5, 0.1103], ["C", 0.5, 0.8333, 0.1103], ["C", 0.5, 0.3333, 0.1103], ["C", 0.6667, 0.6667, 0.1103], ["C", 0.8333, 0.0, 0.1103], ["C", 0.6667, 0.1667, 0.1103], ["C", 0.8333, 0.5, 0.1103], ["C", 0.0, 0.8333, 0.1103], ["C", 0.0, 0.3333, 0.1103], ["Si", 0.1667, 0.6667, 0.1471], ["Si", 0.3333, 0.0, 0.1471], ["Si", 0.1667, 0.1667, 0.1471], ["Si", 0.3333, 0.5, 0.1471], ["Si", 0.5, 0.8333, 0.1471], ["Si", 0.5, 0.3333, 0.1471], ["Si", 0.6667, 0.6667, 0.1471], ["Si", 0.8333, 0.0, 0.1471], ["Si", 0.6667, 0.1667, 0.1471], ["Si", 0.8333, 0.5, 0.1471], ["Si", 0.0, 0.8333, 0.1471], ["Si", 0.0, 0.3333, 0.1471], ["C", 1.0, 0.5, 0.1592], ["C", 0.1667, 0.8333, 0.1592], ["C", 0.0, 0.0, 0.1592], ["C", 0.1667, 0.3333, 0.1592], ["C", 0.3333, 0.6667, 0.1592], ["C", 0.3333, 0.1667, 0.1592], ["C", 0.5, 0.5, 0.1592], ["C", 0.6667, 0.8333, 0.1592], ["C", 0.5, 1.0, 0.1592], ["C", 0.6667, 0.3333, 0.1592], ["C", 0.8333, 0.6667, 0.1592], ["C", 0.8333, 0.1667, 0.1592], ["Si", 1.0, 0.5, 0.1961], ["Si", 0.1667, 0.8333, 0.1961], ["Si", 0.0, 0.0, 0.1961], ["Si", 0.1667, 0.3333, 0.1961], ["Si", 0.3333, 0.6667, 0.1961], ["Si", 0.3333, 0.1667, 0.1961], ["Si", 0.5, 0.5, 0.1961], ["Si", 0.6667, 0.8333, 0.1961], ["Si", 0.5, 1.0, 0.1961], ["Si", 0.6667, 0.3333, 0.1961], ["Si", 0.8333, 0.6667, 0.1961], ["Si", 0.8333, 0.1667, 0.1961], ["C", 0.1667, 0.6667, 0.2084], ["C", 0.3333, 0.0, 0.2084], ["C", 0.1667, 0.1667, 0.2084], ["C", 0.3333, 0.5, 0.2084], ["C", 0.5, 0.8333, 0.2084], ["C", 0.5, 0.3333, 0.2084], ["C", 0.6667, 0.6667, 0.2084], ["C", 0.8333, 0.0, 0.2084], ["C", 0.6667, 0.1667, 0.2084], ["C", 0.8333, 0.5, 0.2084], ["C", 0.0, 0.8333, 0.2084], ["C", 0.0, 0.3333, 0.2084], ["H", 0.1667, 0.6667, 0.2292], ["H", 0.3333, 0.0, 0.2292], ["H", 0.1667, 0.1667, 0.2292], ["H", 0.3333, 0.5, 0.2292], ["H", 0.5, 0.8333, 0.2292], ["H", 0.5, 0.3333, 0.2292], ["H", 0.6667, 0.6667, 0.2292], ["H", 0.8333, 0.0, 0.2292], ["H", 0.6667, 0.1667, 0.2292], ["H", 0.8333, 0.5, 0.2292], ["H", 0.0, 0.8333, 0.2292], ["H", 0.0, 0.3333, 0.2292], ["O", 0.7509, 0.4333, 0.7043], ["O", 0.3953, 0.5324, 0.9186], ["O", 0.1349, 0.7993, 0.5647], ["Ba", 0.3773, 0.2911, 0.7929], ["O", 0.5257, 0.5385, 0.5646], ["O", 0.9177, 0.1448, 0.7715], ["O", 0.8918, 0.7408, 0.8494], ["Ba", 0.8873, 0.0051, 0.6001], ["O", 0.3437, 0.1711, 0.566], ["Sc", 0.0069, 0.3547, 0.7701], ["O", 0.5722, 0.3413, 0.7591], ["O", 0.7094, 0.3399, 0.8851], ["Sc", 0.5264, 0.6223, 0.6521], ["Ba", 0.1064, 0.4661, 0.5958], ["O", 0.3477, 0.8133, 0.9142], ["O", 0.9827, 0.3899, 0.732], ["O", 0.691, 0.7601, 0.9183], ["O", 0.4807, 0.002, 0.9683], ["O", 0.0066, 0.03, 0.9675], ["Sc", 0.3216, 0.927, 0.9419], ["O", 0.9783, 0.8241, 0.6199], ["O", 0.8873, 0.6168, 0.7515], ["O", 0.8427, 0.1668, 0.5678], ["Sc", 0.9438, 0.5426, 0.7197], ["Ba", 0.1813, 0.5605, 0.9329], ["Sc", 0.1847, 0.5466, 0.8251], ["Sc", 0.8778, 0.879, 0.9383], ["O", 0.1769, 0.4157, 0.7942], ["O", 0.1657, 0.3405, 0.9676], ["O", 0.6808, 0.845, 0.9679], ["O", 0.8622, 0.3805, 0.79], ["Ba", 0.8668, 0.2088, 0.8818], ["Ba", 0.8843, 0.6435, 0.6535], ["O", 0.6155, 0.8671, 0.787], ["O", 0.8165, 0.8598, 0.7349], ["Sc", 0.9771, 0.2162, 0.947], ["Sc", 0.5339, 0.6715, 0.9465], ["Ba", 0.9794, 0.1469, 0.823], ["Sc", 0.7498, 0.4697, 0.7795], ["Ba", 0.8554, 0.6652, 0.5795], ["O", 0.0987, 0.0168, 0.851], ["Sc", 0.9213, 0.8929, 0.8759], ["O", 0.6002, 0.4907, 0.6408], ["O", 0.9364, 0.3353, 0.9227], ["Ba", 0.4017, 0.861, 0.6655], ["O", 0.3248, 0.5774, 0.6408], ["O", 0.6654, 0.3733, 0.5654], ["O", 0.838, 0.6999, 0.9666], ["Ba", 0.1047, 0.4559, 0.6714], ["O", 0.0802, 0.661, 0.6915], ["O", 0.1646, 0.8394, 0.9673], ["O", 0.65, 0.3325, 0.9663], ["O", 0.2241, 0.0055, 0.7956], ["Ba", 0.683, 0.1983, 0.7345], ["O", 0.6374, 0.4727, 0.8101], ["Ba", 0.343, 0.297, 0.9403], ["O", 0.9092, 0.8741, 0.7952], ["Sc", 0.06, 0.87, 0.822], ["Ba", 0.2402, 0.9716, 0.5981], ["O", 0.3751, 0.0971, 0.9189], ["O", 0.6957, 0.8365, 0.5666], ["O", 0.3064, 0.6448, 0.566], ["O", 0.1298, 0.7132, 0.8246], ["O", 0.4356, 0.0062, 0.8557], ["Ba", 0.6379, 0.2733, 0.6611], ["Ba", 0.4178, 0.9069, 0.8126], ["O", 0.0387, 0.3915, 0.8469], ["Ba", 0.5128, 0.7611, 0.8848], ["O", 0.3833, 0.6611, 0.8377], ["Ba", 0.8345, 0.535, 0.9328], ["Ba", 0.2033, 0.8397, 0.8782], ["Ba", 0.7506, 0.929, 0.6881], ["Ba", 0.6545, 0.7222, 0.8242], ["O", 0.4942, 0.9965, 0.5677], ["O", 0.5543, 0.6675, 0.6897], ["O", 0.9054, 0.4073, 0.6417], ["Ba", 0.4547, 0.2212, 0.8743], ["O", 0.9294, 0.0699, 0.9182], ["O", 0.7835, 0.9451, 0.859], ["O", 0.4645, 0.0456, 0.6333], ["O", 0.9942, 0.5027, 0.9676], ["Sc", 0.7957, 0.9317, 0.7696], ["Ba", 0.4055, 0.3692, 0.5959], ["Ba", 0.8416, 0.4849, 0.844], ["O", 0.6477, 0.8287, 0.6421], ["O", 0.9664, 0.4997, 0.5647], ["Ba", 0.6347, 0.5764, 0.7267], ["O", 0.8131, 0.1588, 0.9696], ["O", 0.1764, 0.3267, 0.5674], ["Ba", 0.6761, 0.2099, 0.5946], ["O", 0.0091, 0.9762, 0.5652], ["O", 0.6071, 0.0549, 0.6939], ["Ba", 0.4947, 0.7987, 0.5953], ["O", 0.9872, 0.831, 0.9086], ["Ba", 0.0621, 0.8841, 0.755], ["O", 0.3646, 0.6789, 0.9679], ["O", 0.5081, 0.5059, 0.9687], ["Ba", 0.6515, 0.1596, 0.9335]]}, "definitions": "The barrier for holes is the channel's valence edge less the insulator's, and that for electrons is the insulator's conduction edge less the channel's. By our own rule, the glass's valence edge passes over one filled level for every 20 anions, which in oxides usually puts it 0.2 to 0.7 eV under the highest, and with nitrogen can put it further. Its conduction edge passes over up to as many empty levels that are spread over fewer than ten atoms.", "run_times": ["r²SCAN and HSE06 on the channel's crystal (8 atoms): 8 s on 16 vCPUs (Intel Xeon).", "melt, quench and vibrations of the glass with PET-MAD, 6 runs (99 atoms): 1,649 to 1,700 s each on 4 vCPUs (AMD EPYC).", "r²SCAN relaxation of the glass in the DFT code, 6 runs (99 atoms): 242 to 866 s each on 16 vCPUs (AMD EPYC).", "levels of the glass in the DFT code, once with HSE06 and twice with dielectric-dependent PBE0, 6 runs (99 atoms): 362 to 1,234 s each on 16 vCPUs (AMD EPYC, Intel Xeon).", "melt and quench of the insulator on the channel with PET-MAD, 10 runs (266 atoms): 662 to 1,592 s each on 16 vCPUs (AMD EPYC, Intel Xeon).", "r²SCAN relaxation of the stack in the DFT code, 10 runs (362 atoms): 300 to 549 s each on 16 vCPUs (AMD EPYC, Intel Xeon)."]}